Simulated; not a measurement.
{"formula": "Sc2Pt4AlSi3", "space_group": "P-4m2", "property": "orbital make-up of the electronic states", "method": {"name": "r²SCAN, with Löwdin's projections of the states", "program": "our DFT code", "known_error": "In our tests on 61 crystals, our DFT code and VASP agreed within 0.05 eV on a centre and 1 point on a share nine times in ten, but another choice of orbitals often changes a share by 10 to 60% of itself, and typically moves a centre by 0.1 eV, or by 0.3 for an early metal's d and 0.7 for a metal's p."}, "notes": ["Our DFT code projects the states on free atoms' orbitals, made orthogonal by Löwdin's method, and our own script averages over energy, so counts and shares are approximate.", "A shell's centre is the mean energy of the middle 80% of its filled states, over all its element's atoms, and its marks are the means around their 10% and 90% points. Its count includes its share of the bonds, so a formally empty shell has one too.", "Energies are from the Fermi level, and states are counted down to −12 eV, or −17 for Sc 3d, Al 3p and Si 3p. A shell may have gaps between its marks, so its centre is a mean and needn't be a level. Weight in a distant band can pull a mark far out, and the centre too.", "Densities of states are of both spins, and are converged to about 5%, except beside narrow peaks and in dips. Those at the Fermi level are averaged over about 0.1 eV, so beside a steep edge they take in its tail.", "The rest of the states lies in shells that aren't named, such as most elements' outer s, or in no orbital, as between the atoms. Most metals' empty p shells aren't projected on, so their neighbours' counts and shares take in part of that weight.", "The d shell of Sc is wide enough to take in part of the neighbours' states, so its weight in the filled states and at the Fermi level can be too high.", "These states are calculated without spin–orbit coupling, which would split Pt 5d."], "values": {"filled_shells": {"Sc 3d": {"electrons_per_atom": 1.8, "centre_eV": -2.24, "lower_mark_eV": -6.6, "upper_mark_eV": -0.2}, "Pt 5d": {"electrons_per_atom": 9.0, "centre_eV": -4.67, "lower_mark_eV": -6.9, "upper_mark_eV": -2.5}, "Al 3p": {"electrons_per_atom": 2.3, "centre_eV": -4.34, "lower_mark_eV": -9.7, "upper_mark_eV": -0.6}, "Si 3p": {"electrons_per_atom": 3.0, "centre_eV": -4.44, "lower_mark_eV": -7.5, "upper_mark_eV": -0.8}}, "states_at_the_fermi_level_per_eV_per_atom": 0.5, "mean_states_per_eV_per_atom_in_ranges_from_the_fermi_level": {"−1.5 to 0 eV": 0.44, "−0.3 to 0 eV": 0.45, "0 to 0.3 eV": 0.61, "0 to 1.5 eV": 0.44}, "shares_at_the_fermi_level_percent": {"Sc 3d": 35, "Pt 5d": 25, "Si 3p": 22, "Al 3p": 6, "the rest": 12}, "states_at_the_fermi_level_per_eV_per_atom_of_its_element": {"Sc 3d": 0.88, "Pt 5d": 0.31, "Al 3p": 0.3, "Si 3p": 0.36}}, "structure": {"cell": {"a": 3.931, "c": 10.585}, "sites": [["Sc", "2g", 0, 0.5, 0.2411], ["Pt", "1a", 0, 0, 0], ["Pt", "1b", 0.5, 0.5, 0], ["Pt", "2g", 0, 0.5, 0.6421], ["Al", "1c", 0.5, 0.5, 0.5], ["Si", "1d", 0, 0, 0.5], ["Si", "2g", 0, 0.5, 0.8599]], "relaxed_in": "r²SCAN", "starting_structure": "a calculated one from the Alexandria database"}, "ground_state": {"method": "r²SCAN", "program": "our DFT code", "energy_above_hull_meV_per_atom": 67, "magnetic_order": "none"}, "notes_on_the_results": {"notes": ["Within 1.5 eV of the Fermi level the density of states, per eV and atom and averaged over about 0.1 eV, is highest (0.67) at +0.25 eV. It stays above half of that from −1.78 to +0.53 eV, which reaches beyond those 1.5 eV. Within 1.5 eV of the Fermi level it is lowest (0.29) at +0.85 eV."]}, "run_times": {"this_property": ["Our DFT code, r²SCAN single point with density of states (10 atoms, 324 k-points, 2,023-point k-mesh for the density of states): 29 s on 16 vCPUs (AMD EPYC)."]}}